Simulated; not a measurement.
{"formula": "Hg4BeSe5", "space_group": "I-4", "property": "point defect", "of": {"defect": "Br on Se's site", "site": ["Se", "2c", 0, 0.5, 0.25]}, "method": {"name": "r²SCAN+rVV10 supercell at one k-point, searched from several starting structures in PBEsol, corrected for its size, and set against HSE06's band edges", "program": "VASP 6.6.1, with our DFT code for the band edges and the permittivity, and pydefect 0.10.1 for the correction"}, "notes": ["The remaining notes are on the crystal's structure and ground state.", "With spin–orbit coupling a gap in r²SCAN+rVV10 is usually too narrow, so it needn't be nearer the real one than the gap without."], "caution": "Some of these results are doubtful; see the notes after them.", "structure": {"cell": {"a": 9.336, "c": 5.957}, "sites": [["Hg", "8g", 0.1011, 0.2874, 0.4983], ["Be", "2a", 0, 0, 0], ["Se", "2c", 0, 0.5, 0.25], ["Se", "8g", 0.0843, 0.8201, 0.789]], "relaxed_in": "r²SCAN+rVV10", "starting_structure": "a calculated one, made by putting other elements into a structure from the Materials Project or the Crystallography Open Database and relaxing it with the learned potential PET-OMat"}, "values": {"host_band_gap_eV": 0.62, "stable_charges": [1, 0], "transition_levels": [{"charges": "+1/0", "above_valence_band_eV": 0.62, "below_conduction_band_eV": 0.0, "kind": "shallow donor"}], "formation_energy_with_fermi_level_at_valence_band_top_eV": {"+1": -0.49, "0": 0.12}, "formation_energy_with_fermi_level_in_mid_gap_eV": -0.18, "growth_for_these_energies": {"favours_the_defect": "most", "chemical_potentials_from_elements_at_0_K_eV": {"Br": -1.08, "Se": -0.51}, "in_equilibrium_with": ["the phases into which the crystal would decompose, in its place", "Br₂ gas at 1000 K and 1 bar", "elemental Hg", "solid HgSe from the Materials Project"]}}, "ground_state": {"method": "r²SCAN+rVV10", "program": "our DFT code", "energy_above_hull_meV_per_atom": 35, "magnetic_order": "none"}, "notes_on_the_results": {"notes": ["Charges from +1 to −1 were calculated, in a supercell of 50 atoms whose images lie 11.1 Å apart. There, at one mean-value k-point, away from Γ, VASP relaxed twelve defect structures with PBEsol, and then, with r²SCAN+rVV10, the best at each charge that the defect held. A relaxation stops, often at its first step in the second functional, once it is predicted to gain under 4 meV more in the first or 8 meV in the second, and that gain is counted. One that runs out of steps may have up to 50 meV left. The size correction (after Kumagai and Oba) uses a static permittivity of 18.8 to 20.0 by axis, from our DFT code's perturbation theory with r²SCAN. That functional gives this crystal a direct gap of only 0.16 eV, so the permittivity is a rough one, from a coarse k-mesh that avoids the points of high symmetry. Of two sites it is on the one that is lowest at a charge of +1, by 0.03 eV in PBEsol. Its other charges were started only there, and on another site its levels may differ.", "Aligned by the mean electrostatic potential, HSE06's valence-band top lies 0.24 eV below r²SCAN+rVV10's, and its conduction-band bottom 0.25 eV above r²SCAN+rVV10's, whose gap is 0.12 eV with the supercell's settings. Spin–orbit coupling is left out, and may narrow that gap by up to a few tenths of an eV. Unless it is said below, a deep level stays put while those edges move, so its depth changes by that edge's shift.", "The level (+1/0) is shallow: no deeper state of its electron was found by a search that began in PBEsol, and a hydrogen-like model with a calculated band mass of 0.061 free-electron masses binds it by under 0.01 eV.", "At a charge of +1, it has 4 Hg at 2.90 to 2.94 Å, where Se had 4 Hg at 2.65 Å.", "These energies put the crystal 35 meV per atom above its competing phases of other formulas, so it is taken as level with them, which narrows the chemical potentials' range or fixes them.", "At a charge of −1 the extra electrons spread widely from each of the search's usual starting structures that settled in PBEsol, whose conduction band lies too low. So four distorted starting structures were relaxed again at a k-point where that band lies 0.52 eV higher. The lowest structure that kept those electrons localised was relaxed in r²SCAN+rVV10 at the usual k-point, and kept them there too.", "With the Fermi level at the valence-band top, the formation energy is 2.42 eV at a charge of −1. By these runs that charge is never stable, and in a larger cell the defect may not keep it.", "Br₂ is taken as no richer than at 1000 K and 1 bar, and all else is at 0 K. With the Fermi level less than 0.49 eV above the valence-band top its energy is below zero, so it would form until it had pushed the Fermi level back.", "With so narrow a gap in r²SCAN the bands are far from parabolic, so the band mass is rough, and so is a shallow level's depth. Only the nearest neighbours are listed, so longer bonds may be left out.", "The remaining notes are on the crystal's structure and ground state.", "In r²SCAN+rVV10, a gap as narrow as this crystal's is often half the real one, or less."], "on_the_method": {"known_error": "Twenty donors' levels were 0.15 eV from measured ones on average, but the seven deeper than 0.1 eV were 0.4 off and the worst 1.4; formation energies were 0.5 eV off for Schottky and Frenkel pairs, nearly all in halides, and a like calculation of neutral oxygen vacancies was 0.8 eV off."}}, "run_times": {"this_property": ["Our DFT code, r²SCAN single point, 2 runs (10 atoms): 8 s (32 k-points) and 15 s (160 k-points) on 4 vCPUs (AMD EPYC).", "Our DFT code, r²SCAN single point with band energies (10 atoms, 96 k-points, bands at 91 k-points): 10 s on 16 vCPUs (AMD EPYC).", "Our DFT code, r²SCAN single point with band energies, 2 runs (10 atoms, 96 k-points, bands at 3 k-points): 10 s each on 4 vCPUs (AMD EPYC).", "Our DFT code, HSE06 single point (10 atoms, 81 k-points): 86 s on 16 vCPUs (Intel Xeon).", "Our DFT code, HSE06 single point with band energies (10 atoms, 81 k-points, bands at 3 k-points): 81 s on 16 vCPUs (AMD EPYC).", "Our DFT code, r²SCAN single point with band energies (10 atoms, 81 k-points, bands at 4 k-points): 15 s on 4 vCPUs (Intel Xeon 6975P-C).", "Our DFT code, r²SCAN DFPT permittivity and Born charges with their ground state (10 atoms, 45 k-points): 12 min on 4 vCPUs (Intel Xeon 6975P-C).", "Our DFT code, r²SCAN DFPT Γ-point phonons with their ground state (10 atoms, 45 k-points): 93 min on 4 vCPUs (AMD EPYC).", "pydefect, finite-size charge corrections, 12 runs: 2 to 3 s each on 4 vCPUs, summing to 26 s.", "Its runs, timed or not, include those on the perfect crystal, and any on an element, but not those behind its hull of competing phases."]}}